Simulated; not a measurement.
{"formula": "Ga3AlP4", "space_group": "P-43m", "property": "point defect", "of": {"defect": "Ga on Al's site"}, "method": {"name": "HSE06 supercell at one k-point, with the atoms relaxed from where r²SCAN left them after a search in PBEsol, and corrected for its size, with r²SCAN's changes of energy in a larger supercell of 96 atoms", "program": "VASP 6.6.1, with our DFT code for the band gap and the permittivities, and pydefect 0.10.1 for the correction", "known_error": "This sort of defect wasn't checked systematically, but donors' levels deeper than 0.1 eV were 0.3 eV from measured ones on average, and anion vacancies' 0.5 eV; those tests had no larger supercell and no relaxation in the hybrid."}, "notes": ["An electron that might trap itself beside it wasn't sought. Only the nearest neighbours are listed, so longer bonds may be left out.", "The remaining notes are on the crystal's structure and ground state.", "The gap in r²SCAN is typically 20 to 30% too narrow, by our tests."], "values": {"host_band_gap_eV": 2.29, "stable_charges": [0], "transition_levels": []}, "structure": {"cell": {"a": 5.46}, "sites": [["Ga", "3c", 0, 0.5, 0.5], ["Al", "1a", 0, 0, 0], ["P", "4e", 0.25, 0.25, 0.25]], "relaxed_in": "r²SCAN", "starting_structure": "an ordered model of a disordered alloy, made by putting other elements into a structure from the Materials Project or the Crystallography Open Database and relaxing it with the learned potential PET-OMat"}, "ground_state": {"method": "r²SCAN", "program": "our DFT code", "energy_above_hull_meV_per_atom": 3, "magnetic_order": "none"}, "notes_on_the_results": {"notes": ["Charges from +2 to −2 were calculated, in a supercell of 48 atoms whose images lie 9.5 Å apart. There, at one mean-value k-point, away from Γ, VASP relaxed 13 defect structures with PBEsol, and then, with r²SCAN, the best at each charge that the defect held. A relaxation stops, often at its first step in the second functional, once it is predicted to gain under 4 meV more in the first or 8 meV in the second, and that gain is counted. One that runs out of steps may have up to 50 meV left. The size correction (after Kumagai and Oba) uses a static permittivity of 10.9.", "VASP then relaxed the perfect cell and two of the defect's structures in HSE06, on the same lattice. The perfect cell's atoms hardly moved. The valence-band top is the perfect cell's highest level, moved by r²SCAN's step from its k-point to the true top, and the gap of 2.3 eV is HSE06's by our DFT code.", "With r²SCAN, VASP also relaxed the states that are stable or nearly so in a larger supercell, of 96 atoms whose images lie 13.4 Å apart, and corrected them likewise. That changed their energies by 0.00 eV at 0. HSE06 wasn't run in that cell, and its energies at those charges are given the same changes.", "The defect is neutral at every Fermi level, with no level found in the gap. No positive state was found to be stable in the gap. No negative state was found to be stable in the gap.", "Counting from the valence-band top, the study from r²SCAN's energies, in the same gap, has no level in the gap.", "At a charge of 0, it has 4 P at 2.37 Å, where Al had 4 P at 2.36 Å.", "The defect's own relaxation in HSE06 gained 0.01 eV at +2 and 0.00 eV at 0."]}, "run_times": {"this_property": ["Our DFT code, r²SCAN single point (8 atoms, 54 k-points): 4 s on 4 vCPUs (AMD EPYC).", "Our DFT code, HSE06 single point with band energies (8 atoms, 54 k-points, bands at 2 k-points): 17 s on 16 vCPUs (AMD EPYC).", "Our DFT code, r²SCAN single point with band energies (8 atoms, 108 k-points, bands at 4 k-points): 5 s on 4 vCPUs (AMD EPYC).", "Our DFT code, r²SCAN DFPT Γ-point phonons, permittivity and Born charges with their ground state (8 atoms, 5×5×5 k-mesh, 5×5×5 k-mesh for the density and further k-points of its own for the field's response): 19 s on 16 vCPUs (AMD EPYC).", "pydefect, finite-size charge corrections, 14 runs: 2 to 3 s each on 4 vCPUs, summing to 29 s.", "Its runs, timed or not, include those on the perfect crystal, and the semilocal search for the defect's structures."]}}